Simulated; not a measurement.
{"formula": "ErAu", "space_group": "Pm-3m", "property": "relaxed structure and ground state", "method": {"name": "PBEsol", "program": "VASP 6.6.1", "in_general": "The crystal is relaxed with density functional theory in VASP, a plane-wave PAW code, using PBEsol, a GGA functional, with spin. DFT starts from a learned potential's guess (PET-MAD or PET-OMat) where that lies near the starting structure, and from the starting structure too where the guess goes far. A few collinear magnetic orders are tried wherever a moment survives, and the relaxation keeps the starting symmetry unless such an order lowers it. All this is at 0 K, for perfectly ordered crystals, without zero-point energy, spin–orbit coupling, a Hubbard U or long-range dispersion forces. VASP gives the energies, forces and stresses, and our own optimiser moves the atoms and the cell, with the stress corrected for the finite cutoff.", "caveats": ["Holding 4f in the core can leave false steps in formation energy against La and Lu, which keep it in the valence. We haven't measured them in PBEsol. A frozen 4f shell overstates the lanthanides' contraction. In our r²SCAN tests against measured cells, insulators' volumes were typically 2% too large with Pr or Nd and 1 to 2% too small with Dy to Tm, against 0.5% too large with Y, La or Lu.", "Our PAW files hold the 4f electrons of Er in the core, as those of a trivalent ion, so its 4f moments and levels are left out unless a method treats that shell by name."]}, "notes": ["Er is calculated as trivalent, with its 4f electrons held in the core, so their moment and levels are left out.", "Holding 4f in the core can leave false steps in formation energy against La and Lu, which keep it in the valence. We haven't measured them in PBEsol. A frozen 4f shell overstates the lanthanides' contraction. In our r²SCAN tests against measured cells, insulators' volumes were typically 2% too large with Pr or Nd and 1 to 2% too small with Dy to Tm, against 0.5% too large with Y, La or Lu."], "values": {"volume_Å3_per_atom": 21.61, "density_g_per_cm3": 14.0, "formation_energy_eV_per_atom": -0.895, "band_gap_eV": 0.0, "magnetic_order_without_4f_moments": "none"}, "structure": {"cell": {"a": 3.509}, "sites": [["Er", "1a", 0, 0, 0], ["Au", "1b", 0.5, 0.5, 0.5]], "relaxed_in": "PBEsol", "starting_structure": "a measured one from the Crystallography Open Database", "before_relaxation": {"space_group": "Pm-3m", "cell": {"a": 3.535}, "sites": [["Er", "1a", 0, 0, 0], ["Au", "1b", 0.5, 0.5, 0.5]]}}, "measured": ["Measured at an unlisted temperature: a = 3.535 Å (McMasters et al., Journal of the Less Common Metals, 1971; COD 1510124). The relaxed volume is 2.2% smaller."], "notes_on_the_results": {"notes": ["Relaxed ErAu: space group Pm-3m, 2 atoms in the primitive cell, 21.61 Å³ per atom, 14.00 g/cm³", "Neighbours: Er has 8 Au at 3.04 Å and 6 Er at 3.51 Å. Au has 8 Er at 3.04 Å and 6 Au at 3.51 Å.", "Formation energy: −0.895 eV per atom, from hcp Er (space group P6_3/mmc) and fcc Au (space group Fm-3m).", "Magnetism: no moments. No lower state came from starting with parallel or opposed spins. Er's 4f moment is left out, since its 4f electrons are held in the core.", "Band gap (PBEsol): none, so it is a metal. The density of states at the Fermi level, averaged over about 0.1 eV, is 0.49 per eV per atom."]}, "run_times": {"this_calculation": ["VASP, PBEsol single point, 7 runs (light settings): from 7 s (2 atoms, 1,024 k-points) to 29 s (4 atoms, 512 k-points, spin-polarised) on 16 vCPUs, summing to 1.9 min.", "The learned potential PET-OMat, finite-difference Hessian to precondition DFT's relaxation, 2 runs (2 atoms): 11 s each on 4 vCPUs (Intel Xeon).", "VASP, PBEsol relaxation, 2 runs (2 atoms, 3 steps): 24 s (11×11×11 k-mesh) and 27 s (2,916 k-points) on 16 vCPUs.", "VASP, PBEsol single point with band energies (2 atoms, 11×11×11 k-mesh, bands at 118 k-points): 13 s on 16 vCPUs (Intel Xeon).", "Together these used 48 vCPU-minutes."]}}